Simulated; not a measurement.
{"molecule": "BiH3", "what": "The cross section and rate for the ionisation of bismuth trihydride by electrons, with its polarisability, in the gas", "formula": "H3Bi", "about": "Each species is calculated as one molecule in vacuum, in its lowest form found. Molecules are chosen to fill series, and some have never been made.", "series": ["The ions of MH3, in the gas", "The ions of BiX3, in the gas", "The ions of BiHₙ, in the gas"], "method": {"structure": "The lowest form found of the neutral, a singlet, from starts that the learned potential OrbMol-v2 proposed. It was relaxed in ωB97X-D3(BJ), in PySCF.", "cross_section": "The binary-encounter-Bethe (BEB) model of Kim and Rudd (Phys. Rev. A 50, 3954), a formula with no fitted constant, on the binding and kinetic energies of Hartree–Fock orbitals from PySCF 2.15.1. Those are in def2-TZVP. The level with the largest share (94%) of the orbital that ωB97X-D3(BJ)'s ion lacks is moved to ωB97M-V's vertical ionisation energy, as is any that lies above that, and the others keep Hartree–Fock's energies, which are often too deep. The rates depend strongly on those levels, so they're rougher than the peak. It's the total over all the ions that a collision gives, but leaves out excitation followed by autoionisation. Orbitals of like energies are listed together. Atoms beyond Ne have that basis uncontracted, and SBKJC core potentials, after Huo and Kim (Chem. Phys. Lett. 319, 576). Ionisation from those cores is left out.", "on_G₀W₀'s_levels": "The same sum, on ωB97X-D3(BJ)'s orbitals in that basis, with their binding energies from PySCF's G₀W₀ (density-fitted, by analytic continuation), and with no level moved. Each estimates a band of the photoelectron spectrum, without spin–orbit coupling, though beyond about 20 eV a real band often breaks up into satellites. Levels that DFT puts deeper than 40 eV only keep DFT's energies, and are marked so. A level's make-up is Löwdin's, in the free atoms' orbitals.", "dipole_and_polarisability": "ωB97M-V without its VV10 term, in PySCF, with all electrons in x2c-TZVPPall and diffuse functions. The polarisability is the electronic part alone, from the dipole in small static fields."}, "checks_against_measurements": ["On 13 measured peak cross sections of main-group molecules (etchants, CO2 and halides of Si, Ga, Ge and Sn), BEB on Hartree–Fock's levels is off by a mean of 1.54 Å² (20.6%), and it misses the limits that were set beforehand (20% in values, 50% in their differences, and 85% of those with the right sign). Its mean signed error is -9.8%, and its largest is 3.71 Å². Its differences between related molecules are 38% off, and 10 of the 11 that are clearly not zero have the right sign. On those 13, BEB on G₀W₀'s levels is off by 22.7%, and misses the limits too. On 7 more (alcohols, oxides of nitrogen and C2H2), which are too few to judge, the two are off by 12.5% and 20.6%, or 16.1% and 19.5% with a rough value for SiMe4.", "The rates, and the cross sections away from the peak, aren't checked.", "On 240 measured photoelectron bands up to 20 eV, of 50 small closed-shell molecules with no metal (matched in order), G₀W₀ is off by a mean of 0.24 eV (1.6%) and at most 1.0 eV, which passes the limit of 3% that was set beforehand. On 58 measured first bands of closed shells, many with heavy atoms, G₀W₀ is off by a mean of 0.15 eV (1.3%) and at most 0.5 eV, which passes the limit of 3% that was set beforehand. Radicals' aren't checked.", "On 16 measured polarisabilities (of hydrides, halides, three metallocenes and OsO4), ωB97M-V is off by a mean of 0.31 Å³ (3.6%), which passes the limit of 6% that was set beforehand, as do its trends. It had no case like this one, so this counts as unchecked."], "vertical_ionisation_energy_eV": {"ωB97M-V": 9.84, "PBE0-D3(BJ)": 9.84, "r²SCAN-D4": 9.83, "B2GP-PLYP-D3(BJ)": 9.81, "CCSD(T)": 9.78}, "Hartree–Fock_orbitals_[binding_eV,kinetic_eV,electrons]": [[9.9, 10.8, 2, "moved to the ionisation energy"], [12.1, 12.1, 4], [21.4, 8.3, 2]], "BEB_cross_section_Å²": {"10 eV": 0.0368, "12 eV": 0.5, "15 eV": 1.86, "20 eV": 3.57, "30 eV": 5.44, "50 eV": 6.34, "70 eV": 6.16, "100 eV": 5.56, "200 eV": 3.96, "500 eV": 2.14, "1000 eV": 1.25}, "its_peak": {"eV": 52, "Å²": 6.34}, "BEB_rate_coefficient_for_Maxwellian_electrons_m³_per_s": {"kT = 2 eV": {"value": 3e-16, "with_the_methods'_highest_and_lowest_ionisation_energies": [3e-16, 3e-16]}, "kT = 3 eV": {"value": 2.2e-15, "with_the_methods'_highest_and_lowest_ionisation_energies": [2.2e-15, 2.3e-15]}, "kT = 5 eV": {"value": 1.3e-14, "with_the_methods'_highest_and_lowest_ionisation_energies": [1.3e-14, 1.3e-14]}, "kT = 10 eV": {"value": 5.7e-14, "with_the_methods'_highest_and_lowest_ionisation_energies": [5.7e-14, 5.8e-14]}}, "on_G₀W₀'s_levels": {"G₀W₀_levels_[binding_eV,kinetic_eV,electrons,make-up]": [[10.0, 11.2, 2, "62% Bi 6p, 22% H 1s"], [11.8, 12.3, 4, "57% H 1s, 41% Bi 6p"], [19.5, 8.4, 2, "70% Bi 6s, 29% H 1s"]], "BEB_cross_section_Å²": {"12 eV": 0.499, "15 eV": 1.9, "20 eV": 3.65, "30 eV": 5.63, "50 eV": 6.54, "70 eV": 6.34, "100 eV": 5.72, "200 eV": 4.07, "500 eV": 2.19, "1000 eV": 1.28}, "its_peak": {"eV": 52, "Å²": 6.54}, "BEB_rate_coefficient_for_Maxwellian_electrons_m³_per_s": {"kT = 2 eV": 2.9e-16, "kT = 3 eV": 2.3e-15, "kT = 5 eV": 1.3e-14, "kT = 10 eV": 5.9e-14}, "agreement": "Its first level, at 10.01 eV, is within 1% of ωB97M-V's vertical ionisation energy without its spin–orbit shift. Its peak is 3% above that on Hartree–Fock's levels, and its rate at kT = 3 eV is 1% above theirs."}, "in_ωB97M-V": {"dipole_moment_D": 1.07, "mean_polarisability_Å³": 7.52}, "atoms_in_ωB97X-D3(BJ)_Å": "Bi 0.000 0.000 0.000; H 1.528 -0.832 -0.354; H 0.873 1.493 0.402; H 0.067 -0.528 1.694", "run_times": ["ωB97X-D3(BJ) relaxations of a neutral species, with its vibrations, and its single points in four functionals and with spin–orbit coupling, and its ions at that structure, its Hartree–Fock orbitals and its dipole in small fields, in PySCF (4 atoms): 116 s on 4 vCPUs (AMD EPYC).", "ωB97X-D3(BJ) single points of a neutral and its cation, with the neutral's Hartree–Fock orbitals and G0W0 levels, in PySCF (4 atoms): 12 s on 4 vCPUs (AMD EPYC)."]}